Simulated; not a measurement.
{"formula": "Rb2LiNpCl6", "space_group": "Fm-3m", "property": "band gap", "method": {"name": "HSE06, without phonons or spin–orbit coupling", "program": "dft", "known_error": "We have no test on such magnets, and in our tests on four magnetic dioxides of actinides HSE06 missed the measured gap by 0.3 eV on average."}, "notes": ["The least direct gap is taken within one spin.", "Spin–orbit coupling, which is left out, splits a partly filled f shell, and may change this gap markedly.", "The remaining notes are on the crystal's structure and ground state.", "A partly filled 5f shell has several states in r²SCAN, and a calculation can end in one that is up to 0.1 eV per atom above the lowest, with another gap and another ranking of the magnetic orders.", "The ground state's moments on neptunium are the spins alone, without the orbital moments that spin–orbit coupling brings. The real moments on neptunium, and their order, may be quite different, or they may vanish.", "r²SCAN puts the filled 5f levels of neptunium too high and the empty ones too low, so the real gap may be much wider than r²SCAN's, as it was by 1.5 to 2 eV in our tests of three dioxides.", "r²SCAN+rVV10 can choose the wrong magnetic order, or give one to a crystal that really has none."], "caution": "The crystal's structure or ground state is in some doubt; see the notes after the results.", "values": {"band_gap_eV": 3.71, "gap_type": "indirect, but nearly direct", "least_direct_gap_eV": 3.73, "least_direct_gap_at": "Γ", "band_gap_with_spin_orbit_eV": null}, "structure": {"cell": {"a": 10.434}, "sites": [["Rb", "8c", 0.25, 0.25, 0.25], ["Li", "4a", 0, 0, 0], ["Np", "4b", 0.5, 0.5, 0.5], ["Cl", "24e", 0.2406, 0, 0]], "relaxed_in": "r²SCAN+rVV10", "starting_structure": "a calculated one from the Alexandria database"}, "ground_state": {"method": "r²SCAN+rVV10", "program": "dft", "energy_above_hull_meV_per_atom": 56, "band_gap_eV": 1.82, "band_gap_with_spin_orbit_eV": 1.69, "magnetic_order": "ferromagnetic", "kind_of_order_is_decided_in_this_method": false}, "notes_on_the_results": {"notes": ["Both edges belong to the majority spin.", "HSE06 with spin–orbit coupling isn't set up here for magnets. The change that the coupling makes in r²SCAN+rVV10 would leave a gap of 3.58 eV, but what it does to this partly filled shell there needn't hold in HSE06.", "The remaining notes are on the crystal's structure and ground state.", "The magnetic order is undecided, since the lowest states are too close to rank with confidence.", "A distortion to a lower symmetry strains the crystal by up to 1.1% and shifts atoms by up to 0.04 Å, which is averaged out in the structure that is given."]}, "run_times": {"this_property": ["HSE06 single point with band energies, 2 runs (10 atoms, 3×3×3 k-mesh, bands at 3 k-points, spin-polarised): 1.8 to 2.0 min each on 16 vCPUs (Intel Xeon).", "PBEsol+U single point, 3 runs (10 atoms, 2×2×2 k-mesh, spin-polarised): 8 to 41 s each on 4 vCPUs (Intel Xeon), summing to 63 s.", "PBEsol+U search for the lowest filling of the orbitals (10 atoms, 2×2×2 k-mesh, spin-polarised, light settings): 31 s on 4 vCPUs (Intel Xeon).", "Together these used 68 vCPU-minutes."]}}